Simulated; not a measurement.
{"formula": "Co2TaTe2", "space_group": "Pnma", "property": "dilute substitutional solute", "of": {"solute": "Mo"}, "method": {"name": "r²SCAN+rVV10 supercell, relaxed in a fixed cell and corrected for its strain", "program": "dft", "known_error": "In pure non-magnetic metals, plain r²SCAN missed 22 measured heats of solution by 0.13 eV on average and up to 0.5, 32 changes of volume by 0.6 Å³ and up to 3.8, with transition metals' the worst, and 18 bindings with a vacancy by 0.07 eV and up to 0.2, and all three heats at saturation were 0.3 to 0.7 eV too high; no compound was checked; no magnet was checked in this functional."}, "notes": ["One atom of Mo took the place of one of Ta or Co or Te in an antiferromagnetic supercell of 80 atoms that repeats every 9.3 Å, and the atoms were relaxed in the fixed cell. Each of seven unlike sites was calculated.", "An element's sites are numbered in the order in which the structure lists them.", "The values leave out spin–orbit coupling.", "The remaining notes are on the crystal's structure and ground state.", "r²SCAN+rVV10 can give a metal moments that are too large, or that the real one lacks, and can choose the wrong order.", "r²SCAN puts the magnetic metals Cr, Fe and Co too low in energy beside many of their compounds, so this crystal's energy above the hull may be too high."], "values": {"heat_of_solution_from_its_element_eV": null, "heat_of_solution_at_saturation_eV": null, "change_of_volume_Å3_per_solute_atom": null}, "structure": {"cell": {"a": 18.21, "b": 6.601, "c": 6.58}, "sites": [["Co", "8d", 0.1844, 0.0345, 0.0409], ["Co", "8d", 0.1845, 0.0355, 0.6552], ["Ta", "4c", 0.2342, 0.25, 0.3477], ["Ta", "4c", 0.2775, 0.25, 0.8484], ["Te", "4c", 0.0893, 0.25, 0.8491], ["Te", "4c", 0.3887, 0.25, 0.346], ["Te", "8d", 0.0978, 0.006, 0.3482]], "relaxed_in": "r²SCAN+rVV10", "starting_structure": "a calculated one from the Materials Project"}, "ground_state": {"method": "r²SCAN+rVV10", "program": "dft", "energy_above_hull_meV_per_atom": 52, "magnetic_order": "antiferromagnetic"}, "notes_on_the_results": {"notes": ["With the Mo on Co1 or Co2, a check fails. It changes the moments of atoms over 5.1 Å away by up to 0.5 μB, so the supercell has left the crystal's magnetic state. So the numbers below are only as calculated, and none counts as a value.", "Its heat of solution on Ta1 is 0.21 eV, counted from bcc Mo (space group Im-3m). By these energies the host lies above a mixture of other phases, and so can't grow in equilibrium. The conditions that those would set stand in for its growth, and of them the one that favours the solute most is taken, with a chemical potential, counted from the element at 0 K, of −0.97 eV for Ta, in equilibrium with solid CoTaTe₂ from Alexandria and solid CoTe₂ from the Materials Project. The heat would be 0.22 eV on Ta2, 1.08 eV on Co1, 1.11 eV on Co2, 2.39 eV on Te2, 2.57 eV on Te3 and 3.02 eV on Te1, in the growth that favours each. So those differences needn't be site preferences. The Mo prefers the site of Ta1 to that of Co1 by 0.87 eV where the host is grown poorest in Ta or Co, and the site of Ta1 to that of Co1 by 0.31 eV where it is poorest in Te. At saturation the heat on Ta1 is 0.55 eV, with chemical potentials, counted from the elements at 0 K, of −0.20 eV for Mo and −0.83 eV for Ta, in equilibrium with elemental Co, solid CoTaTe₂ from Alexandria and solid MoTe₂ from the Materials Project. That heat depends on how stable solid CoTaTe₂ really is, for which only a predicted structure was used. The higher the heat at saturation, the less dissolves. The host lies 52 meV per atom above its competing phases of other formulas, and is taken as level with them for the chemical potentials, which is a convention: setting them by the host and some of those phases could move a heat by many times that much.", "With the Mo on Ta1, relaxing moves the nearest atoms: 8 Co by 0.02 Å inwards on average; 3 Te by 0.04 Å inwards. The Mo stays on the site, and as nearest neighbours has 8 Co at 2.62 to 2.69 Å and 3 Te at 2.78 to 2.91 Å. By the cell's stress and the host's bulk modulus, each atom of Mo would shrink the crystal by 0.5 Å³, or 3% of a mean atom's volume. The Mo itself has next to no moment. The cell has a net moment of 0.28 μB.", "On Ta2 the Mo would change the volume by −0.6 Å³, has a moment of 0.32 μB, and has 8 Co at 2.53 to 2.85 Å and 2 Te at 2.78 Å. On Te2 it would change the volume by −6.6 Å³, ends 0.99 Å off the site, has a moment of 1.09 μB, and has 2 Co at 2.42 Å and 1 Ta at 2.80 Å.", "No site between the atoms was calculated. Each cell was relaxed again after the Mo had been pushed 0.3 Å off its place, so that no symmetry could hold it. That gained no more than 0.02 eV. A lower form may still have been missed. Zero-point motion and the entropy of vibrations are left out."]}, "run_times": {"this_property": ["Choice of a supercell: 1 s on 16 vCPUs (Intel Xeon).", "r²SCAN+rVV10 single point, 23 runs (spin-polarised): from 93 s (80 atoms, 8 k-points) to 20 min (80 atoms, 100 k-points) on 16 vCPUs, summing to 2.1 h.", "r²SCAN+rVV10 single point, 4 runs (80 atoms, 100 k-points, spin-polarised): 14 to 35 min each on 32 vCPUs (Intel Xeon), summing to 79 min.", "r²SCAN+rVV10 relaxation in a fixed cell, 21 runs (80 atoms, 8 k-points, spin-polarised): from 1.9 min (4 steps) to 10 min (17 steps) on 16 vCPUs (AMD EPYC), summing to 94 min.", "Together these used 101 vCPU-hours.", "Its runs, timed or not, include those on the perfect crystal, but not any shared ones behind its elements' energies and its competing phases."]}}